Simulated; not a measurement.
{"formula": "CrPt6Sn", "space_group": "P4/mmm", "property": "relaxed structure and formation energy", "method": {"name": "r²SCAN", "program": "our DFT code", "known_error": "On magnetic metals in our tests, it missed measured formation enthalpies by 0.08 eV per atom and volumes by 2% on average. Its competing phases and elements may have used any of our builds. Put on one zero, their energies agreed within 0.13 meV per atom in nine of ten, but about one magnetic run in fifty ended in another state."}, "notes": ["A learned potential took the relaxation's first steps, and DFT finished it. No distortion of lower symmetry was looked for, except any that an order of spins or orbitals brings, so the crystal may be unstable against one.", "The values with spin–orbit coupling rest on a further run, with no atom moved and the spins started along c. All the others leave it out. In our tests on six compounds, our DFT code and VASP differed by 0.01 eV per atom on average in the coupling's effect on the formation energy.", "The hull is built from a list of measured and predicted phases of these elements, in the same method. Most of those were relaxed by a learned potential and then loosely by DFT, which in a few left the potential's cell as it was.", "In our tests the cohesive energies of 22 transition metals missed by 0.4 eV per atom on average, and a compound carries its elements' errors in proportion.", "The states at the Fermi level are averaged over about 0.1 eV.", "A label such as Pt1 counts that element's sites, in the structure's order.", "Our list of phases has no other structure of this formula, so none was compared.", "r²SCAN puts the magnetic metals Cr, Fe and Co too low in energy beside many of their compounds, so one that has been made can seem unstable, most of all where that element is among its competing phases. In our tests, the formation energies of CoSb, Co₂P, Zr₂Co, HfCo₂, FeGe, FeSi and Cr₃Si lay about 0.1 to 0.2 eV per atom above measured ones, but those of Pt's alloys with Cr or Fe (CrPt₃, FePt, FePt₃ and Fe₃Pt) lay about as far below. r²SCAN puts grey tin, the reference for Sn, about 0.1 eV per atom too far below white tin, the metal (against the real difference in Mehl et al., arXiv:2010.07168). So a metal's formation energy can be about 0.1 eV too high for each Sn atom, as our fit to measured intermetallics also finds, with a wide scatter. That changes its energy above the hull only where elemental Sn is a competing phase.", "r²SCAN can give a metal moments that are too large, or that the real one lacks, and can choose the wrong order."], "structure": {"cell": {"a": 3.962, "c": 7.94}, "sites": [["Cr", "1a", 0, 0, 0], ["Pt", "1c", 0.5, 0.5, 0], ["Pt", "1d", 0.5, 0.5, 0.5], ["Pt", "4i", 0, 0.5, 0.2412], ["Sn", "1b", 0, 0, 0.5]], "relaxed_in": "r²SCAN", "before_relaxation": {"source": "a calculated one from the Alexandria database", "space_group": "P4/mmm", "cell": {"a": 3.976, "c": 8.038}, "sites": [["Cr", "1a", 0, 0, 0], ["Pt", "1c", 0.5, 0.5, 0], ["Pt", "1d", 0.5, 0.5, 0.5], ["Pt", "4i", 0, 0.5, 0.2388], ["Sn", "1b", 0, 0, 0.5]]}}, "values": {"formation_energy_eV_per_atom": -0.341, "energy_above_hull_meV_per_atom": 22, "cohesive_energy_eV_per_atom": 5.45, "band_gap_eV": 0.0, "states_at_fermi_level_per_eV_per_atom": 1.06, "unenhanced_sommerfeld_coefficient_mJ_per_K2_per_mol_of_atoms": 2.51, "density_g_per_cm3": 17.87, "volume_Å3_per_atom": 15.58, "magnetic_order": "ferromagnetic", "kind_of_order_is_decided_in_this_method": true, "net_moment_μB_per_formula_unit": 3.26, "formation_energy_with_spin_orbit_eV_per_atom": -0.316, "band_gap_with_spin_orbit_eV": 0.0, "states_at_fermi_level_with_spin_orbit_per_eV_per_atom": 0.98, "dimensions_of_bonding": 3, "is_polar": false, "nearest_neighbours_Å": {"Cr–Pt": 2.76, "Pt–Pt": 2.76, "Pt–Sn": 2.8}, "neighbours": {"Cr": "12 Pt (8 at 2.76 and 4 at 2.80 Å) [cuboctahedron]", "Pt1": "8 Pt at 2.76 Å and 4 Cr at 2.80 Å [cuboctahedron]", "Pt2": "4 Sn at 2.80 Å and 8 Pt at 2.85 Å [cuboctahedron]", "Pt3": "2 Cr at 2.76 Å, 8 Pt (2 at 2.76, 4 at 2.80 and 2 at 2.85 Å) and 2 Sn at 2.85 Å [cuboctahedron]", "Sn": "12 Pt (4 at 2.80 and 8 at 2.85 Å) [cuboctahedron]"}, "shortest_distances_of_other_pairs_Å": {"Cr–Cr": 3.96, "Sn–Sn": 3.96, "Cr–Sn": 3.97}, "lowest_mixture_of_other_formulas": [{"formula": "CrPt3", "space_group": "Pm-3m", "share_of_atoms": 0.5, "formation_energy_eV_per_atom": -0.334, "structure_is_from": "the Materials Project"}, {"formula": "Pt3Sn", "space_group": "Pm-3m", "share_of_atoms": 0.5, "formation_energy_eV_per_atom": -0.393, "structure_is_from": "the Materials Project"}], "energy_above_that_mixture_meV_per_atom": 22}, "notes_on_the_results": {"notes": ["The formation energy is relative to antiferromagnetic bcc Cr, fcc Pt and grey Sn."]}, "run_times": {"relaxation_and_ground_state": ["The learned potential PET-OMat, first guess at the structure, which DFT may not use (8 atoms): 13 s on 4 vCPUs (AMD EPYC).", "Our DFT code, r²SCAN single point, 7 runs (spin-polarised): from 6 s (8 atoms, 64 k-points) to 32 s (16 atoms, 192 k-points, light settings) on 4 vCPUs (AMD EPYC), summing to 1.7 min.", "Our DFT code, r²SCAN single point, 6 runs (spin-polarised): from 11 s (16 atoms, 196 k-points, light settings) to 33 s (32 atoms, 98 k-points, light settings) on 16 vCPUs (AMD EPYC), summing to 1.9 min.", "Our DFT code, r²SCAN relaxation, 3 runs (spin-polarised): from 12 s (8 atoms, 294 k-points, 5 steps) to 19 s (8 atoms, 810 k-points, 4 steps) on 16 vCPUs (AMD EPYC), summing to 48 s.", "Our DFT code, r²SCAN single point with band energies (8 atoms, 810 k-points, bands at 178 k-points, spin-polarised): 14 s on 16 vCPUs (AMD EPYC).", "Our DFT code, r²SCAN single point with density of states (8 atoms, 144 k-points, 1,152-point k-mesh for the density of states, spin-polarised): 12 s on 16 vCPUs (AMD EPYC).", "Our DFT code, r²SCAN+SOC single point with density of states (8 atoms, 144 k-points, 1,152-point k-mesh for the density of states): 24 s on 16 vCPUs (AMD EPYC).", "Together these used 63 vCPU-minutes."]}}